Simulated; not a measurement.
{"formula": "Ag2VI3O11", "space_group": "Pbca", "property": "a calculation that gave no result", "of": "the band gap in the modified Becke–Johnson potential, a semilocal stand-in for a hybrid", "method": {"name": "the mBJ potential, starting from the crystal as relaxed in r²SCAN+rVV10", "program": "VASP 6.6.1", "in_general": "Tran and Blaha's potential (2009) is made for gaps. It is self-consistent on the ground state's structure and magnetic order, without spin–orbit coupling. In our tests against measured gaps, it erred by 0.2 eV without bias for 29 common s–p semiconductors, where r²SCAN was 0.55 too low. mBJ averaged 0.7 too low for wide-gap insulators, 0.4 for empty d shells and 1.3 for copper(I). Open d shells can be far off. VASP gives the potential and its levels, and our own scripts find the band edges."}, "notes": ["Its times may leave out other runs that it had begun."], "structure": {"cell": {"a": 7.051, "b": 34.616, "c": 7.718}, "sites": [["Ag", "8c", 0.0482, 0.0821, 0.2363], ["Ag", "8c", 0.0458, 0.2387, 0.7816], ["V", "8c", 0.0406, 0.5819, 0.7823], ["I", "8c", 0.19, 0.6831, 0.0537], ["I", "8c", 0.1995, 0.6492, 0.5356], ["I", "8c", 0.2477, 0.0063, 0.0188], ["O", "8c", 0.0177, 0.121, 0.8743], ["O", "8c", 0.051, 0.6887, 0.4674], ["O", "8c", 0.0535, 0.5299, 0.8982], ["O", "8c", 0.0547, 0.038, 0.9518], ["O", "8c", 0.0704, 0.1865, 0.4116], ["O", "8c", 0.0814, 0.6066, 0.9556], ["O", "8c", 0.1834, 0.69, 0.8193], ["O", "8c", 0.2001, 0.6215, 0.3343], ["O", "8c", 0.2154, 0.5314, 0.2254], ["O", "8c", 0.2288, 0.7333, 0.1075], ["O", "8c", 0.2339, 0.0748, 0.6925]], "relaxed_in": "r²SCAN+rVV10", "starting_structure": "a measured one from the Crystallography Open Database"}, "notes_on_the_results": {"notes": ["It was stopped before it finished."]}, "run_times": {"this_calculation": ["VASP, mBJ ground state and band-edge search, unfinished (136 atoms, 18 k-points): 20 h on 60 vCPUs (AMD EPYC)."]}}